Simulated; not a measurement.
{"formula": "Y2Ru2In", "space_group": "Immm", "property": "Bader charges", "method": {"name": "r²SCAN, with Bader's analysis of the density", "program": "our DFT code", "known_error": "In our tests on over 100 crystals, our DFT code's and VASP's mean charges of an element differed by 0.01 e in the median, and by about 0.3 e at most, in perchlorates, where our DFT code's match a calculation with all the electrons."}, "notes": ["A Bader charge is not an oxidation state: in a salt it's usually smaller, and in an alloy it also counts how the atoms share the space.", "Our own script averages the atoms' charges, and gives any maximum of the density on a bond between two like atoms of a non-metal or metalloid to those atoms.", "Electrons between the atoms, as in an electride, count as an atom's unless the density has a maximum there."], "structure": {"cell": {"a": 4.43, "b": 5.788, "c": 8.357}, "sites": [["Y", "4i", 0, 0, 0.2919], ["Ru", "4g", 0, 0.2909, 0], ["In", "2b", 0, 0.5, 0.5]], "relaxed_in": "r²SCAN", "starting_structure": "a calculated one from the Open Quantum Materials Database"}, "values": {"mean_charges_e": {"Y": 1.59, "Ru": -1.45, "In": -0.28}, "mean_basin_volumes_Å3": {"Y": 16.0, "Ru": 25.9, "In": 23.4}}, "ground_state": {"method": "r²SCAN", "program": "our DFT code", "energy_above_hull_meV_per_atom": 25, "magnetic_order": "none"}, "run_times": {"this_property": ["Our DFT code, r²SCAN single point with Bader charges (5 atoms, 864 k-points): 19 s on 4 vCPUs (AMD EPYC)."]}}